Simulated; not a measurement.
{"formula": "BaLa2F8", "space_group": "C2/m", "property": "band gap", "method": {"name": "HSE06, without phonons or spin–orbit coupling, but for the values that name the coupling", "program": "dft"}, "values": {"band_gap_eV": 9.39, "gap_type": "direct", "valence_top_at": "Γ", "conduction_bottom_at": "Γ", "least_direct_gap_eV": 9.39, "band_gap_with_spin_orbit_eV": 9.34}, "structure": {"cell": {"a": 14.483, "b": 4.06, "c": 6.105, "beta": 113.77}, "sites": [["Ba", "2a", 0, 0, 0], ["La", "4i", 0.327, 0, 0.3266], ["F", "4i", 0.1033, 0, 0.469], ["F", "4i", 0.1795, 0, 0.9505], ["F", "4i", 0.301, 0, 0.6916], ["F", "4i", 0.4722, 0, 0.2429]], "relaxed_in": "r²SCAN", "starting_structure": "a calculated one from the Alexandria database"}, "ground_state": {"method": "r²SCAN", "program": "dft", "energy_above_hull_meV_per_atom": 24, "band_gap_eV": 7.1, "magnetic_order": "none"}, "notes_on_the_results": {"notes": ["The gap with spin–orbit coupling is HSE06's, less the 0.05 eV that the coupling takes from the gap in r²SCAN on this structure."], "on_the_method": {"known_error": "In our tests on 19 halides to which it gave over 6 eV, HSE06 was 2 eV narrower than the measured gap on average."}}, "run_times": {"this_property": ["HSE06 single point with band energies (11 atoms, 36 k-points, bands at 7 k-points): 11 s on 16 vCPUs (AMD EPYC).", "r²SCAN+SOC single point with band energies (11 atoms, 60 k-points, with a search for the band edges over many further k-points): 12 s on 16 vCPUs (AMD EPYC).", "Together these used 6.1 vCPU-minutes.", "Of these, the runs added for a study of the band edges with spin–orbit coupling (methods run: r²SCAN+SOC) used 3.2 vCPU-minutes.", "A calculation may also rest on runs that weren't added for it."]}}